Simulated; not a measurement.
{"formula": "Bi2OSe2", "space_group": "P4/nmm", "property": "Seebeck coefficient against doping and temperature", "of": {"carriers": "holes"}, "method": {"name": "Boltzmann equation at a constant relaxation time, on HSE06's bands with spin–orbit coupling, as our own script fitted them to its levels and r²SCAN's", "program": "The DFT code and BoltzTraP2 26.3.1", "known_error": "In our tests on 16 doped crystals with gaps under 1 eV in r²SCAN, it missed 66 measured coefficients by 20 μV/K in the median, and nine in ten by under 70. Our checks add no k-points between the lines that a note describes, so a value can occasionally be off by several times what they show, above all where many bands cross near an edge, as in a supercell."}, "notes": ["The undoped values hang on the gap, and the coefficient above all on the assumption that electrons and holes have the same relaxation time. At 300 K they hold only for a perfect crystal, since a real one's defects can outnumber so few carriers.", "Each mass is that of one parabolic band with as many holes and the same conductivity or Seebeck coefficient. Those are of the holes alone, and count the undoped crystal's own among them.", "While one sign of carrier conducts, the coefficient depends on how the relaxation time changes with energy, and not on its length. The second set of values has scattering in proportion to the density of states, which in doped crystals missed measurements by more, nearly always falling short, and sometimes had the wrong sign.", "Doping only moves the Fermi level in the static crystal's bands, which is crude at 10²¹ per cm³. Phonon drag and polarons are left out, and whether the crystal can be so doped or so heated isn't calculated.", "The remaining notes are on the crystal's structure and ground state.", "The ground state's two gaps alone don't show whether spin–orbit coupling has inverted the bands.", "Without spin–orbit coupling, the gap in r²SCAN+rVV10 of a compound of Pb, Bi or Po can be far wider than the real one, as it is in PbTe and Bi₂Te₃.", "With spin–orbit coupling a gap in r²SCAN+rVV10 is usually too narrow, unless the bands are inverted, so it needn't be nearer the real one than the gap without."], "caution": "Some of these results are doubtful; see the notes after them.", "structure": {"origin_choice": 2, "cell": {"a": 4.04, "c": 14.621}, "sites": [["Bi", "2c", 0.25, 0.25, 0.0835], ["Bi", "2c", 0.25, 0.25, 0.6365], ["O", "2a", 0.75, 0.25, 0], ["Se", "2c", 0.25, 0.25, 0.3999], ["Se", "2c", 0.25, 0.25, 0.8168]], "relaxed_in": "r²SCAN+rVV10", "starting_structure": "a calculated one from the Materials Project"}, "values": {"net_doping_per_cm3": [1e+18, 1e+19, 1e+20, 1e+21], "seebeck_coefficient_microvolt_per_K": {"300 K": [486, 287, 94, 59], "600 K": [185, 342, 158, 85], "900 K": [-61, 190, 216, 109]}, "seebeck_coefficient_with_scattering_by_density_of_states_microvolt_per_K": {"300 K": [482, 287, 100, -12], "600 K": [82, 326, 135, -6], "900 K": [-136, 97, 160, 11]}, "seebeck_coefficient_by_axis_microvolt_per_K": {"a": {"300 K": [486, 288, 94, 59], "600 K": [185, 342, 158, 85], "900 K": [-61, 189, 216, 109]}, "c": {"300 K": [null, null, null, null], "600 K": [null, null, null, null], "900 K": [null, null, null, null]}}, "conductivity_over_relaxation_time_1e18_per_ohm_m_s": {"300 K": [0.12, 1.2, 11, 70], "600 K": [0.2, 1.1, 9.9, 69], "900 K": [1.3, 1.5, 9.0, 66]}, "conductivity_over_relaxation_time_by_axis_1e18_per_ohm_m_s": {"a": {"300 K": [0.18, 1.8, 16, 100], "600 K": [0.3, 1.6, 15, 100], "900 K": [1.9, 2.2, 13, 99]}, "c": {"300 K": [null, null, null, null], "600 K": [null, null, null, null], "900 K": [null, null, null, null]}}, "undoped_seebeck_coefficient_microvolt_per_K": {"300 K": -260, "600 K": -141, "900 K": -94}, "undoped_seebeck_coefficient_with_scattering_by_density_of_states_microvolt_per_K": {"300 K": -452, "600 K": -228, "900 K": -160}, "undoped_seebeck_coefficient_by_axis_microvolt_per_K": {"a": {"300 K": -260, "600 K": -141, "900 K": -94}, "c": {"300 K": null, "600 K": null, "900 K": null}}, "undoped_conductivity_over_relaxation_time_1e18_per_ohm_m_s": {"300 K": 0.00097, "600 K": 0.19, "900 K": 1.3}, "undoped_conductivity_over_relaxation_time_by_axis_1e18_per_ohm_m_s": {"a": {"300 K": 0.0014, "600 K": 0.29, "900 K": 1.9}, "c": {"300 K": null, "600 K": null, "900 K": null}}, "undoped_carriers_of_each_sign_per_cm3": {"300 K": 2800000000000000.0, "600 K": 6.4e+17, "900 K": 4.9e+18}, "fermi_level_below_the_valence_band_top_eV": {"300 K": [-0.09, -0.03, 0.06, 0.35], "600 K": [-0.21, -0.1, 0.04, 0.33], "900 K": [-0.25, -0.18, 0.0, 0.3]}, "conductivity_mass_in_electron_masses": {"300 K": [0.23, 0.23, 0.26, 0.4], "600 K": [0.26, 0.27, 0.28, 0.41], "900 K": [0.3, 0.3, 0.31, 0.43]}, "seebeck_mass_in_electron_masses": {"300 K": [0.94, 0.92, 0.72, 2.0], "600 K": [0.77, 0.76, 0.71, 1.5], "900 K": [0.8, 0.8, 0.81, 1.3]}, "highest_power_factor_over_relaxation_time_1e10_W_per_m_K2_s": {"300 K": 25, "600 K": 50, "900 K": 79}, "doping_at_that_power_factor_per_cm3": {"300 K": 1e+21, "600 K": 1e+21, "900 K": 1e+21}, "seebeck_coefficient_at_that_power_factor_microvolt_per_K": {"300 K": 59, "600 K": 85, "900 K": 109}, "with_a_coefficient_of_at_least_100_microvolt_per_K": {"highest_power_factor_over_relaxation_time_1e10_W_per_m_K2_s": {"300 K": 13, "600 K": 25}, "doping_at_that_power_factor_per_cm3": {"300 K": 4e+19, "600 K": 9e+19}, "seebeck_coefficient_at_that_power_factor_microvolt_per_K": {"300 K": 179, "600 K": 167}}, "gap_of_these_bands_eV": 0.48}, "ground_state": {"method": "r²SCAN+rVV10", "program": "dft", "energy_above_hull_meV_per_atom": 32, "magnetic_order": "none"}, "notes_on_the_results": {"notes": ["The bands are r²SCAN's, corrected by a fit to HSE06's own levels at 36 k-points. Near the edges the fit misses a point that is left out of it by about 6 meV, on average.", "The bands have a gap of 0.48 eV, against a gap of 0.39 eV in r²SCAN with spin–orbit coupling. HSE06 was made self-consistent on a thin k-mesh, which can widen a narrow gap by about 0.05 eV.", "The sums count the calculated bands' states within 1.2 eV of the band edges, with BoltzTraP2's limit on the Fermi function's argument (fd._FD_XMAX) set to 60. For the second set, our script finds the mean squared velocity at each energy in bins of 0.005 meV, on up to eight randomly shifted k-meshes.", "BoltzTraP2 interpolated the bands from 439 k-points that symmetry leaves distinct, and misses further points near the edges by about 2 meV. The crystal's lattice planes lie up to 14.6 Å apart, so each k-point near a band edge was put on a line of 12 across the zone, at right angles to those planes. As a check, the sums were repeated with lines of half as many, and with a Fourier series that is smoother from one line to the next, each time with other random shifts. That changes the given tables of Seebeck coefficients and conductivities by 5% or less, with a coefficient's size taken as at least 86 μV/K and at most 500. The values along an axis are null wherever it conducts under 2% as well as the best, since the fit's errors of a few meV can exceed the bands' own dispersion along it.", "The undoped crystal's own electrons and holes change the coefficient by 10 μV/K or more up to 10¹⁸ per cm³ at 600 K and up to 10¹⁹ at 900 K, and the second set's often at heavier doping and lower temperature too. Those values, of which some even have their sign reversed, hang on the gap, and on giving electrons and holes the same relaxation time.", "The values without an axis are for grains of all orientations side by side. It can conduct under 5% as well along c as it does at best, so the coefficient there is of little use, and a few carriers of the other sign can set it.", "The highest power factor is sought among the dopings of 10¹⁷ to 10²¹ per cm³ that give the coefficient the carriers' own sign, and leave the Fermi level within 0.5 eV of the gap. At 300, 600 and 900 K it is still rising at one of those limits. At 300 and 600 K its coefficient is under 100 μV/K in size, so the carriers' own conduction of heat would leave a poor thermoelectric."]}, "run_times": {"this_property": ["r²SCAN single point, 2 runs (10 atoms): 14 s (243 k-points) and 17 s (36 k-points) on 4 vCPUs.", "r²SCAN single point with band energies, 4 runs (10 atoms, 36 k-points): from 13 s (bands at 36 k-points) to 17 s (bands at 58 k-points) on 4 vCPUs (AMD EPYC), summing to 63 s.", "r²SCAN+SOC single point with band energies, 8 runs (10 atoms, 36 k-points): from 14 s (bands at 30 k-points) to 39 s (bands at 57 k-points) on 16 vCPUs, summing to 3.6 min.", "r²SCAN+SOC single point with band energies, 2 runs (10 atoms, 36 k-points): 22 s (bands at 4 k-points) and 23 s (bands at 6 k-points) on 4 vCPUs (AMD EPYC).", "Gaussian-process model of a hybrid's correction to the bands, 3 runs: 2 s each on 4 vCPUs (AMD EPYC), summing to 6 s.", "HSE06+SOC single point with band energies, 2 runs (10 atoms, 16 k-points, light settings): 2.1 min (bands at 12 k-points) and 3.2 min (bands at 18 k-points) on 16 vCPUs (AMD EPYC).", "BoltzTraP2, band interpolation and Boltzmann transport, 3 runs (10 atoms, 8 bands): from 21 s to 34 s (both of those: 439 irreducible k-points) on 4 vCPUs (Intel Xeon), summing to 84 s.", "Together these used 2.6 vCPU-hours."]}}